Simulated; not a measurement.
{"formula": "BaMg2P2", "space_group": "P-3m1", "property": "vacancy", "of": {"defect": "P vacancy", "charge": 0}, "method": {"name": "r²SCAN+rVV10 supercell, relaxed in a fixed cell", "program": "dft", "known_error": "In 25 pure metals the vacancy's energy was 0.3 eV from the measured one on average and up to 1.1 eV off, and five vacancies other than O's in compounds with a gap were 0.2 to 1.1 eV too low; no alloy or metallic compound was checked, and of magnetic compounds only two oxides, whose O vacancies were 0.3 and 0.9 eV too high."}, "notes": ["It is in a supercell of 60 atoms that repeats every 11.5 Å.", "In the compound the chemical potential of P is at most its element's, and wherever it is lower, the vacancy costs less by as much.", "This functional tends to spread electrons that may really be localised, with a distortion and a deep level, and no starting structure was made to localise a single one.", "Only the neutral defect was calculated, though in a crystal with a gap a charged one may cost less.", "The remaining notes are on the crystal's structure and ground state.", "The gap in r²SCAN+rVV10 is typically 20 to 30% too narrow, by our tests."], "structure": {"cell": {"a": 4.354, "c": 7.581}, "sites": [["Ba", "1a", 0, 0, 0], ["Mg", "2d", "1/3", "2/3", 0.3772], ["P", "2d", "1/3", "2/3", 0.7231]], "relaxed_in": "r²SCAN+rVV10", "starting_structure": "a calculated one from the Materials Project"}, "values": {"formation_energy_with_its_atom_put_in_its_element_eV": 3.93, "the_same_with_no_atom_moved_eV": 4.06, "element_as": "black P (space group Cmce; measured enthalpies usually start from red P or else from white P, which lies higher)", "change_of_net_moment_muB": null}, "ground_state": {"method": "r²SCAN+rVV10", "program": "dft", "energy_above_hull_meV_per_atom": 0, "magnetic_order": "none"}, "notes_on_the_results": {"notes": ["Relaxing moves the nearest atoms: 4 Mg by between 0.03 Å inwards and 0.09 Å outwards.", "It has no moment in this cell, where both spins share an odd number of electrons equally, though a lone vacancy would have at least one unpaired. The crystal's gap in r²SCAN+rVV10 is 1.45 eV, and the vacancy leaves 2.0 electrons in it, about 0.5 eV above the valence band, and 1.0 electrons in the conduction band or near it. Electrons or holes crowd the band of so small a cell, and an estimate of that, 0.14 eV, has been taken off the energy. Even so, the vacancy's energy can lie 0.5 eV from a lone one's.", "A learned potential (PET-OMat) gave DFT its first guess, and found no other low minimum by pushing the atoms around this vacancy."]}, "run_times": {"this_property": ["The learned potential PET-OMat, relaxations of a supercell with a vacancy (59 atoms, 1 defect position): 30 s on 16 vCPUs (AMD EPYC).", "r²SCAN+rVV10 relaxation in a fixed cell, 2 runs (4 k-points): 14 s (60 atoms, 4 steps) and 18 s (59 atoms, 5 steps) on 16 vCPUs (AMD EPYC).", "r²SCAN+rVV10 single point, 4 runs (59 atoms): from 9 s (4 k-points) to 26 s (3×3×3 k-mesh) on 16 vCPUs, summing to 84 s.", "r²SCAN+rVV10 single point, 2 runs (5 atoms): 5 s (48 k-points) and 7 s (324 k-points) on 4 vCPUs (AMD EPYC).", "Together these used 40 vCPU-minutes.", "Its runs, timed or not, include those on the perfect crystal, but not any shared ones behind its element's energy."]}}